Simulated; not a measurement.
{"formula": "C12H10CuN6S2", "space_group": "C2/c", "property": "relaxed structure and formation energy", "method": {"name": "r²SCAN+rVV10", "program": "dft", "known_error": "On molecular and organic crystals with hydrogen in our tests, none with a Hubbard U, it put 14 formation energies 0.1 eV per atom below their measured enthalpies, and made volumes 5% too small, on average. Its competing phases and elements may have used any of our builds. Put on one zero, their energies agreed within 0.13 meV per atom in nine of ten, but about one magnetic run in fifty ended in another state."}, "notes": ["The hull is built from a list of measured and predicted phases of these elements, in the same method. Most of those were relaxed by a learned potential and then loosely by DFT, which in a few left the potential's cell as it was.", "In our tests the cohesive energies of 22 transition metals missed by 0.4 eV per atom on average, and a compound carries its elements' errors in proportion.", "The formation energy leaves out zero-point energy, which matters with so much hydrogen, and in our tests those of compounds rich in N–H bonds lay 0.06 to 0.19 eV per atom below their measured enthalpies.", "The cohesive energy is relative to free atoms, and not to free molecules.", "An organic compound can lie far above the hull and still keep, since its bonds change only over high barriers.", "The groups are judged by their atoms' distances, and leave out bonds to metals.", "A label such as C1 counts that element's sites, in the structure's order.", "The formation energy is relative to fcc Cu, graphite, N₂ molecules, H₂ molecules and orthorhombic S₈.", "Our list of phases has no other structure of this formula, so none was compared.", "Without a U, the gap in r²SCAN+rVV10 of a compound with moments on an open d shell can be several times too narrow.", "r²SCAN+rVV10 can choose the wrong magnetic order, or give one to a crystal that really has none."], "caution": "Some of these results are doubtful; see the notes after them.", "values": {"formation_energy_eV_per_atom": 0.009, "energy_above_hull_meV_per_atom": 204, "cohesive_energy_eV_per_atom": 4.99, "band_gap_eV": 0.99, "gap_is_direct": true, "least_direct_gap_eV": 0.99, "density_g_per_cm3": 1.83, "volume_Å3_per_atom": 10.7, "magnetic_order": "antiferromagnetic", "kind_of_order_is_decided_in_this_method": false, "net_moment_μB_per_formula_unit": 0.0, "covalent_groups_of_non_metals_per_formula_unit": {"C10H10N4": 1, "CNS": 2}, "dimensions_of_bonding": 0, "is_polar": false, "nearest_neighbours_Å": {"N–H": 1.0, "C–H": 1.08, "C–N": 1.18, "C–S": 1.62, "Cu–N": 1.93}, "neighbours": {"Cu": "4 N (2 at 1.93 and 2 at 1.97 Å) [CuN₄, with angles of 82, 93, 95 and 163°]", "C1 and C3": "1 N at 1.35 to 1.36 Å and 2 C at 1.41 to 1.46 Å", "C2 and C5": "1 H at 1.08 Å and 2 C at 1.37 to 1.41 Å (C–C–C 119 to 121°)", "C4": "1 N at 1.18 Å and 1 S at 1.62 Å (N–C–S 179°)", "C6": "1 H at 1.08 Å, 1 N at 1.33 Å and 1 C at 1.39 Å (N–C–C 121°)", "N1": "2 H at 1.00 and 1.01 Å (118° apart) and 1 C at 1.35 Å", "N2": "1 C at 1.18 Å and 1 Cu at 1.93 Å (C–N–Cu 162°)", "N3": "2 C at 1.33 and 1.36 Å (122° apart) and 1 Cu at 1.97 Å", "H1": "1 N at 1.00 Å, facing 1 S at 2.81 Å (N–H···S 135°), with 1 N to the side at 2.38 Å (N–H···N 103°)", "H2, H4 and H5": "1 C at 1.08 Å", "H3": "1 N at 1.01 Å, facing 1 S at 2.46 Å (N–H···S 177°)", "S": "1 C at 1.62 Å"}, "lowest_mixture_of_other_formulas": [{"formula": "C3H6N6", "space_group": "P2_1/c", "share_of_atoms": 0.376, "formation_energy_eV_per_atom": -0.23}, {"formula": "C", "share_of_atoms": 0.312}, {"formula": "(NH4)2S", "space_group": "Fm-3m", "share_of_atoms": 0.207, "formation_energy_eV_per_atom": -0.377, "structure_is_from": "OQMD"}, {"formula": "CuS", "space_group": "R-3m", "share_of_atoms": 0.065, "formation_energy_eV_per_atom": -0.291, "structure_is_from": "our own calculations"}, {"formula": "(NH4)2S5", "space_group": "P2_1/c", "share_of_atoms": 0.04, "formation_energy_eV_per_atom": -0.3, "structure_is_from": "the Materials Project"}], "energy_above_that_mixture_meV_per_atom": 204}, "structure": {"cell": {"a": 8.641, "b": 14.848, "c": 10.34, "beta": 89.66}, "sites": [["Cu", "4e", 0, 0.1042, 0.25], ["C", "8f", 0.0755, 0.2876, 0.2815], ["C", "8f", 0.1247, 0.2346, 0.6312], ["C", "8f", 0.152, 0.3614, 0.3407], ["C", "8f", 0.1609, 0.0434, 0.9077], ["C", "8f", 0.1928, 0.1512, 0.6228], ["C", "8f", 0.2143, 0.3071, 0.6713], ["N", "8f", 0.083, 0.4416, 0.3647], ["N", "8f", 0.1225, 0.015, 0.3381], ["N", "8f", 0.1419, 0.2048, 0.2877], ["H", "8f", 0.0327, 0.4478, 0.1391], ["H", "8f", 0.0062, 0.2447, 0.6012], ["H", "8f", 0.145, 0.4932, 0.402], ["H", "8f", 0.1298, 0.0943, 0.584], ["H", "8f", 0.1722, 0.3757, 0.67], ["S", "8f", 0.2176, 0.1223, 0.0046]], "relaxed_in": "r²SCAN+rVV10", "before_relaxation": {"source": "a measured one from the Crystallography Open Database", "space_group": "C2/c", "cell": {"a": 8.813, "b": 14.991, "c": 10.627, "beta": 90.74}, "sites": [["Cu", "4e", 0, 0.1027, 0.25], ["C", "8f", 0.0762, 0.2844, 0.2806], ["C", "8f", 0.1307, 0.2373, 0.6324], ["C", "8f", 0.1515, 0.3569, 0.338], ["C", "8f", 0.1577, 0.0423, 0.9084], ["C", "8f", 0.1968, 0.1556, 0.6247], ["C", "8f", 0.2174, 0.309, 0.6729], ["N", "8f", 0.0829, 0.4375, 0.3619], ["N", "8f", 0.1172, 0.0131, 0.3415], ["N", "8f", 0.1402, 0.2023, 0.2861], ["H", "8f", 0.0101, 0.4461, 0.1605], ["H", "8f", 0.0289, 0.245, 0.6107], ["H", "8f", 0.133, 0.4793, 0.3992], ["H", "8f", 0.1407, 0.1075, 0.5944], ["H", "8f", 0.1757, 0.366, 0.6716], ["S", "8f", 0.216, 0.1202, 0.0043]]}}, "measured": ["Measured at 298 K: a = 8.813 Å, b = 14.991 Å, c = 10.627 Å and β = 90.74° (Zhang et al., Acta Crystallographica E, 2007; COD 2214093). The relaxed volume is 5.5% smaller. In the measured cell, the relaxed fractional coordinates put every atom but H within 0.08 Å of its measured place, and every H within 0.31 Å. A measured place of H is often rough, above all where it was found with X-rays, which hardly see H and put it too near the atom that it is bonded to. One C atom's nearest N in the measured crystal lies at 1.15 Å, and in the relaxed one those two lie 1.18 Å apart. Either the calculation or the measurement may be at fault, since published coordinates are often much less sure than the cell."], "notes_on_the_results": {"notes": ["DFT reaches this structure both by itself and after a learned potential has taken the relaxation's first steps. No distortion of lower symmetry was looked for, except any that an order of spins or orbitals brings, so the crystal may be unstable against one.", "The lowest orders that were compared lie within 1 meV per magnetic atom of each other, so in this method the crystal would order only below about 10 K, if at all, unless other pairs of spins couple more strongly.", "Its volume ends 6% smaller than in the measured structure from which it began. The calculation leaves out thermal and zero-point expansion.", "The strongest bonds, judged by their lengths, form separate CuC₁₂N₆H₁₀S₂ groups, and the shortest contact between those is H–S at 2.46 Å. Between atoms other than H it is Cu–S at 3.16 Å.", "The CuS in the mixture lies 8 meV per atom below a measured form, which is in space group P6_3/mmc (COD 9009723).", "The magnetic order is undecided, since the lowest states are too close to rank with confidence.", "The band gap is direct, at a point near k = (0.61, 0, 0.35). The conduction bands are as low at a point near k = (0.59, 0, −0.07), to within 0.01 eV. Here k is in the reciprocal axes of the conventional cell."]}, "run_times": {"relaxation_and_ground_state": ["The learned potential PET-MAD, first guess at the structure, which DFT may not use (62 atoms): 39 s on 4 vCPUs (AMD EPYC).", "r²SCAN+rVV10 single point, 18 runs: from 8 s (62 atoms, 3×3×3 k-mesh, light settings) to 1.7 min (62 atoms, 64 k-points, spin-polarised) on 16 vCPUs, summing to 6.3 min.", "r²SCAN+rVV10 relaxation, 6 runs (62 atoms, spin-polarised): from 21 s (12 k-points, 9 steps) to 66 s (30 k-points, 13 steps) on 16 vCPUs, summing to 4.2 min.", "r²SCAN+rVV10 single point with band energies, 2 runs (62 atoms, 63 k-points, spin-polarised): 56 s (bands at 23 k-points) and 3.0 min (bands at 64 k-points) on 16 vCPUs.", "Together these used 3.9 vCPU-hours."]}}